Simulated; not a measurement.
{"formula": "Y2RhGa3", "space_group": "Cm", "property": "surface energy and work function", "of": {"face": "(0 0 1)", "terminations": ["YGa, with Ga at 1.10 Å beneath it as cut", "YRh, with Ga at 0.99 Å beneath it as cut"]}, "method": {"name": "r²SCAN on a slab", "program": "dft", "known_error": "In our r²SCAN tests, work functions were 0.2 eV too low on average and up to 0.7 (37 faces of 16 crystals), and five elements' mean surface energies within 21% of measurement; compounds' are untested."}, "notes": ["The surface stress is rough: in our test on one face of a metal, it went from 0.8 to 1.9 N/m with the mesh and the thickness.", "The cut breaks 18.0 Y–Ga (3.11 to 3.23 Å), 9.0 Y–Rh (3.09 Å), 4.5 Rh–Ga (2.55 Å) and 4.5 Y–Y (3.55 Å) bonds per nm², for the two new faces together.", "The slab's two sides differ, so its energy and stress are their means, and any pair of numbers is in the order of the terminations.", "The slab is bare and stoichiometric. A learned potential (PET-OMat) chose its cut and starting positions, from which r²SCAN relaxed it, with its middle held. A reconstruction may have been missed, and no other thickness was tried."], "structure": {"cell": {"a": 10.394, "b": 4.277, "c": 7.095, "beta": 131.55}, "sites": [["Y", "2a", 0, 0, 0], ["Y", "2a", 0.094, 0, 0.6014], ["Rh", "2a", 0.3865, 0, 0.6016], ["Ga", "2a", 0.3807, 0, 0.2087], ["Ga", "2a", 0.7029, 0, 0.0015], ["Ga", "2a", 0.7162, 0, 0.4158]], "relaxed_in": "r²SCAN", "starting_structure": "a calculated one from the Alexandria database", "slab": {"atoms": 18, "thickness_A": 15.9, "surface_cell": {"a": 4.28, "b": 5.62, "gamma": 112.4}}}, "values": {"mean_surface_energy_J_per_m2": 1.18, "work_function_eV": [3.03, 2.99], "mean_tensile_surface_stress_averaged_over_directions_N_per_m": -0.2, "outer_atoms_move_out_from_slab_middle_A": [{"Ga": -0.23, "Y": -0.23}, {"Rh": -0.86, "Y": -0.07}]}, "ground_state": {"method": "r²SCAN", "program": "dft", "energy_above_hull_meV_per_atom": 37, "magnetic_order": "none"}, "run_times": {"this_property": ["The learned potential PET-OMat, first guess at the structure, which DFT may not use (6 atoms): 9 s on 4 vCPUs (AMD EPYC).", "The learned potential PET-OMat, screening and relaxations of candidate slabs, 3 runs (at most 112 atoms): from 37 s (1 face) to 3.3 min (14 faces) on 16 vCPUs, summing to 4.7 min.", "r²SCAN relaxation in a fixed cell, 4 runs (cell with vacuum): from 23 s (18 atoms, 81 k-points, 5 steps) to 2.0 min (48 atoms, 27 k-points, 6 steps) on 16 vCPUs, summing to 4.7 min.", "r²SCAN single point, 8 runs: from 33 s (6 atoms, 13×13×13 k-mesh) to 3.3 min (48 atoms, 52 k-points, cell with vacuum) on 16 vCPUs (Intel Xeon), summing to 9.0 min.", "Together these used 4.9 vCPU-hours.", "These runs were for 4 cuts of its faces together."]}}